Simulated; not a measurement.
{"formula": "Y3Cu2Ga7", "space_group": "R-3m", "property": "electric field gradients and quadrupole couplings", "method": {"name": "r²SCAN", "program": "dft", "known_error": "In our tests on 74 crystals, 83 quadrupole couplings of various elements lay typically 10% from the measured ones, and within 25% four times in five, though small ones can be far off."}, "caution": "Some of these results are doubtful; see the notes after them.", "structure": {"cell": {"a": 5.416, "c": 25.092}, "sites": [["Y", "3a", 0, 0, 0], ["Y", "6c", 0, 0, 0.1418], ["Cu", "6c", 0, 0, 0.3367], ["Ga", "3b", 0, 0, 0.5], ["Ga", "18h", 0.1619, 0.8381, 0.2541]], "relaxed_in": "r²SCAN", "starting_structure": "a calculated one from the Alexandria database"}, "values": {"sites": null}, "ground_state": {"method": "r²SCAN", "program": "dft", "energy_above_hull_meV_per_atom": 85, "magnetic_order": "none"}, "notes_on_the_results": {"notes": ["The gradients are for atoms at rest. Vzz is the tensor's principal value of largest size, in 10²¹ V/m², and η its asymmetry. C_Q is the size of eQVzz/h, for ⁶³Cu, which has spin 3/2 and Q = −220 mb (Stone, IAEA, INDC(NDS)-0833, 2021). A site's number counts its element's sites in the structure's order. None is given as a value, since a gradient at Cu didn't settle.", "The gradient at Cu didn't settle, since its Vzz of about −0.12 changes by 0.08 on a coarser mesh of k-points.", "Vzz at other sites: Y1 +2.40, Y2 +0.29, Ga1 +5.09, Ga2 +4.32. Vzz at Y2 is unsure, since it changes much with the k-points.", "At another element's site that isn't called unsure, a coarser mesh of k-points may change the gradient by up to a quarter, or by 0.04 × 10²¹ V/m² where it is small.", "The remaining notes are on the crystal's structure and ground state.", "Another structure of this formula, one from Alexandria in space group Cmmm, lies 37 meV per atom below the crystal."]}, "run_times": {"this_property": ["r²SCAN single point with electric field gradients (12 atoms, 864 k-points): 15 s on 16 vCPUs (Intel Xeon).", "r²SCAN single point with electric field gradients (12 atoms, 500 k-points): 37 s on 4 vCPUs (Intel Xeon).", "Together these used 6.5 vCPU-minutes."]}}